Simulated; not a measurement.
{"formula": "Y3Mg3Co", "space_group": "Fd-3m", "property": "electric field gradients and quadrupole couplings", "method": {"name": "r²SCAN", "program": "dft", "known_error": "In our tests on 74 crystals, 83 quadrupole couplings of various elements lay typically 10% from the measured ones, and within 25% four times in five, though small ones can be far off."}, "notes": ["The remaining notes are on the crystal's structure and ground state.", "r²SCAN puts the magnetic metals Cr, Fe and Co too low in energy beside many of their compounds, so one that has been made can seem unstable, most of all where that element is among its competing phases."], "caution": "Some of these results are doubtful; see the notes after them.", "structure": {"origin_choice": 2, "cell": {"a": 14.173}, "sites": [["Y", "48f", 0.4312, 0.125, 0.125], ["Mg", "16c", 0, 0, 0], ["Mg", "32e", 0.2046, 0.2046, 0.2046], ["Co", "16d", 0.5, 0.5, 0.5]], "relaxed_in": "r²SCAN", "starting_structure": "a calculated one from the Alexandria database"}, "values": {"sites": null}, "ground_state": {"method": "r²SCAN", "program": "dft", "energy_above_hull_meV_per_atom": 43, "magnetic_order": "none"}, "notes_on_the_results": {"notes": ["The gradients are for atoms at rest. Vzz is the tensor's principal value of largest size, in 10²¹ V/m², and η its asymmetry. C_Q is the size of eQVzz/h, for ⁵⁹Co, which has spin 7/2 and Q = +420 mb (Stone, IAEA, INDC(NDS)-0833, 2021). A site's number counts its element's sites in the structure's order. None is given as a value, since a gradient at Co didn't settle.", "The gradient at Co didn't settle, since its Vzz of about +0.07 changes by 0.14 on a coarser mesh of k-points.", "Vzz at other sites: Y −3.29, Mg1 +0.42, Mg2 +0.13.", "At another element's site that isn't called unsure, a coarser mesh of k-points may change the gradient by up to a quarter, or by 0.04 × 10²¹ V/m² where it is small."]}, "run_times": {"this_property": ["r²SCAN single point with electric field gradients (28 atoms, 5×5×5 k-mesh): 15 s on 16 vCPUs (Intel Xeon).", "r²SCAN single point with electric field gradients (28 atoms, 4×4×4 k-mesh): 26 s on 4 vCPUs (Intel Xeon).", "Together these used 5.7 vCPU-minutes."]}}